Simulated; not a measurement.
{"formula": "Ba2Y(CO3)2F3", "space_group": "Pbcn", "property": "point defect", "of": {"defect": "Ba on Y's site"}, "method": {"name": "HSE06 supercell at one k-point, with the atoms held where r²SCAN left them after a search in PBEsol, and corrected for its size", "program": "VASP 6.6.1, with our DFT code for the band gap and the permittivities, and pydefect 0.10.1 for the correction", "known_error": "This sort of defect wasn't checked systematically, but donors' levels deeper than 0.1 eV were 0.3 eV from measured ones on average, and anion vacancies' 0.5 eV; it binds localised holes less deeply than our study in r²SCAN, by up to 2 eV in the widest gaps."}, "notes": ["Charges from +1 to −1 were calculated, in a supercell of 112 atoms whose images lie 11.7 Å apart. There, at one mean-value k-point, away from Γ, VASP relaxed eight defect structures with PBEsol, and then, with r²SCAN, the best at each charge that the defect held. A relaxation stops, often at its first step in the second functional, once it is predicted to gain under 4 meV more in the first or 8 meV in the second, and that gain is counted. One that runs out of steps may have up to 50 meV left. The size correction (after Kumagai and Oba) uses a static permittivity of 7.8 to 9.8 by axis.", "Only the nearest neighbours are listed, so longer bonds may be left out.", "The remaining notes are on the crystal's structure and ground state.", "The gap in r²SCAN is typically 20 to 30% too narrow, by our tests."], "caution": "Some of these results are doubtful; see the notes after them.", "structure": {"cell": {"a": 9.467, "b": 6.96, "c": 11.805}, "sites": [["Ba", "8d", 0.1203, 0.2382, 0.0711], ["Y", "4c", 0, 0.7726, 0.25], ["C", "8d", 0.1943, 0.4795, 0.3204], ["O", "8d", 0.0894, 0.4797, 0.8862], ["O", "8d", 0.1876, 0.4562, 0.7176], ["O", "8d", 0.202, 0.1197, 0.8552], ["F", "4c", 0, 0.1003, 0.25], ["F", "8d", 0.0941, 0.1504, 0.578]], "relaxed_in": "r²SCAN", "starting_structure": "a measured one from the Crystallography Open Database"}, "values": {"host_band_gap_eV": 7.36, "stable_charges": [0, -1], "further_charges_may_be_stable": true, "transition_levels": [{"charges": "0/-1", "above_valence_band_eV": 0.69, "below_conduction_band_eV": 6.67}]}, "ground_state": {"method": "r²SCAN", "program": "our DFT code", "energy_above_hull_meV_per_atom": 0, "magnetic_order": "none"}, "notes_on_the_results": {"notes": ["VASP then ran HSE06 on two of the defect's structures and on the perfect cell, with the atoms held. Those are the states that were stable in r²SCAN or might become so, and the hybrid hasn't tested any other charge. The valence-band top is the perfect cell's highest level, moved by r²SCAN's step from its k-point to the true top, and the gap of 7.4 eV is HSE06's by our DFT code.", "As the Fermi level rises through the gap, the defect's charge goes from 0 to −1. (0/−1) lies 0.69 eV above the valence-band top and 6.67 eV below the conduction-band bottom. No positive state was found to be stable in the gap (but no starting structure put a second hole into the first one's distortion).", "Counting from the valence-band top, the study from r²SCAN's energies, in the same gap, has (0/−1) at 1.75 eV. That study's energy at a charge of 0 isn't plain r²SCAN's, whose self-interaction tends to spread a carrier. The trapped hole's energy is taken from its orbital, as calculated in the same structure without that carrier.", "At a charge of −1, it has 3 F at 2.59 to 2.66 Å, 6 O at 2.69 to 2.85 Å and 2 C at 3.14 Å, where Y had 3 F at 2.28 Å, 6 O at 2.40 to 2.53 Å and 2 C at 2.87 Å. At a charge of 0, with one unpaired electron and 77% of the atoms' spin on two O, it has 3 F at 2.56 to 2.63 Å and 7 O at 2.66 to 3.16 Å, where Y had 3 F at 2.28 Å and 6 O at 2.40 to 2.53 Å, and lies 0.3 Å off the site.", "With self-interaction taken out, the study in r²SCAN traps a hole 1.75 eV from the valence-band top, at a charge of 0. Methods can differ by half an eV or more on such a carrier, even on one structure.", "HSE06 often makes so wide a gap too narrow, by a few tenths of an eV or, in the widest, by over 2 eV, so levels may lie further from one edge or both than is given, and one just inside the true gap may be missed."]}, "run_times": {"this_property": ["Our DFT code, r²SCAN single point (56 atoms, 12 k-points): 17 s on 4 vCPUs (AMD EPYC 9R45).", "Our DFT code, HSE06 single point with band energies (56 atoms, 8 k-points, bands at 5 k-points): 6.5 min on 32 vCPUs (AMD EPYC).", "Our DFT code, r²SCAN single point with band energies (56 atoms, 45 k-points, bands at 4 k-points): 25 s on 16 vCPUs (AMD EPYC).", "Our DFT code, r²SCAN DFPT Γ-point phonons, permittivity and Born charges with their ground state (56 atoms, 12 k-points, further k-points of its own for the field's response): 4.3 min on 16 vCPUs (AMD EPYC).", "pydefect, finite-size charge corrections, 18 runs: 2 to 5 s each on 4 vCPUs (AMD EPYC), summing to 48 s.", "Its runs, timed or not, include those on the perfect crystal, and the semilocal search for the defect's structures."]}}